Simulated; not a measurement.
{"formula": "Rb2CeAg2S4", "space_group": "C2/m", "property": "band gap", "method": {"name": "HSE06, without phonons or spin–orbit coupling, but for the values that name the coupling", "program": "dft", "known_error": "In our three tests on gaps that end in an empty f level, HSE06 without spin–orbit coupling lay 0 to 1.1 eV above the measured optical gap."}, "notes": ["The change that spin–orbit coupling makes to the gap is from HSE06 made self-consistent with it.", "Coordinates of k are in the reciprocal axes of the conventional cell.", "The remaining notes are on the crystal's structure and ground state.", "r²SCAN leaves the 4f electron of trivalent Ce at the Fermi level, which can make an insulator a metal. A partly filled 4f shell has several states in r²SCAN, and a calculation can end in one that is up to 0.1 eV per atom above the lowest."], "caution": "The crystal's structure or ground state is in some doubt; see the notes after the results.", "values": {"band_gap_eV": 1.42, "gap_type": "indirect", "valence_top_at": "Γ", "conduction_bottom_at": "zone-boundary point k = (0.5, 0.5, −0.5)", "least_direct_gap_eV": 1.66, "least_direct_gap_at": "Γ", "band_gap_with_spin_orbit_eV": 1.3, "conduction_bottom_with_spin_orbit_at": "zone-boundary point k = (0.5, 0.5, 0)", "least_direct_gap_with_spin_orbit_eV": 1.54}, "structure": {"cell": {"a": 14.985, "b": 4.14, "c": 7.806, "beta": 109.79}, "sites": [["Rb", "4i", 0.1352, 0, 0.5662], ["Ag", "4i", 0.3201, 0, 0.0173], ["Ce", "2a", 0, 0, 0], ["S", "4i", 0.1922, 0, 0.1869], ["S", "4i", 0.4887, 0, 0.231]], "relaxed_in": "r²SCAN+rVV10", "starting_structure": "a calculated one from the Alexandria database"}, "ground_state": {"method": "r²SCAN+rVV10", "program": "dft", "energy_above_hull_meV_per_atom": 0, "band_gap_eV": 0.56, "magnetic_order": "none"}, "notes_on_the_results": {"notes": ["The remaining notes are on the crystal's structure and ground state.", "Its Ce comes out tetravalent, with no moment, which is doubtful in a compound without N, O, F or Cl: in our tests Ce was trivalent in all 30 such compounds that had a gap and a measured structure, though most of their formulas ask for that. So the real crystal, if it exists, may have moments on Ce, and then a narrower gap or none, whatever the method's usual error."]}, "run_times": {"this_property": ["HSE06 single point with band energies, 2 runs (9 atoms, bands at 4 k-points): 54 s (36 k-points) and 2.8 min (80 k-points) on 16 vCPUs (Intel Xeon).", "r²SCAN+SOC single point with band energies (9 atoms, 60 k-points, with a search for the band edges over many further k-points): 16 s on 16 vCPUs (Intel Xeon).", "HSE06+SOC single point with band energies (9 atoms, 36 k-points, bands at 1 k-point): 7.5 min on 16 vCPUs (Intel Xeon).", "r²SCAN single point, 2 runs (9 atoms): 8 s (48 k-points) and 25 s (200 k-points) on 4 vCPUs (Intel Xeon).", "r²SCAN single point with band energies (9 atoms, 108 k-points, bands at 179 k-points): 9 s on 16 vCPUs (Intel Xeon).", "r²SCAN single point with band energies (9 atoms, 108 k-points, bands at 27 k-points): 22 s on 4 vCPUs (Intel Xeon).", "Together these used 3.1 vCPU-hours."]}}